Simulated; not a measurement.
{"step": "CHC* → C2* + H*", "face": "TiN(100)", "about": "Part of a network of reactions for the thermal atomic layer deposition of TiN on itself. The slab was cut from the crystal at rev-vdW-DF2's lattice (a = 4.230 Å), and is 6.4 Å thick, with its lowest 50% of atoms held and N and Ti outermost. In rev-vdW-DF2 it had the lowest surface energy of 6 endings with the film's own formula, of 6 low-index faces that aren't polar, each in its smallest cell. In rev-vdW-DF2's tests of this slab with Cl, CO and an adatom, a finer k-mesh than the energies' moved an energy of adsorption by up to 0.03 eV (1.4%), a wider cell (where the site was the same) by 0.010 eV (0.5%), and more held layers by 0.12 eV (6.2%), where the percentages are of those energies' mean size. Its low work function can bring the program's warning of density in the vacuum, but 7.5 Å more vacuum moved the energies of NH₃, NH₂ and Br by under 0.001 eV (0.1% of their binding). Vibrations are taken on a rigid slab, so by the reduced mass the stretch of a bond to one of its N, other than H's, can be a quarter or more too low.", "method": "Plane-wave PAW DFT in our DFT code. rev-vdW-DF2 made the structures and vibrations, from starts that learned potentials proposed, and r²SCAN+rVV10, optB88-vdW and RPBE are single points on those structures. optB88-vdW is close kin to rev-vdW-DF2, so their agreement shows little, and RPBE has no dispersion, so it binds large fragments too weakly. A star marks what is adsorbed. Each fragment is alone in its cell on a clean face, where a film that grows is crowded and rough. Energies are electronic, with no zero-point energy unless they say so. The slab is Ti48N48, with its lowest 48 atoms held, in a cell of 1.07 nm² by 25 Å, with a dipole correction. Its k-mesh is 2×2 shifted for structures and 3×3 for energies, which are extrapolated from a Gaussian smearing of 0.2 eV. Each energy had a search for lower electronic states. rev-vdW-DF2's also tested for a magnet, and the other methods have spin only where it found one. Wavenumbers are with the slab held still, so by the reduced mass the stretch of a bond to one of its atoms is too low, by up to about half where that atom is much the lighter. Reactants and products are each at their lowest found, and apart, from runs that aren't among those timed here. Atoms count as bonded within 1.22 times the sum of their covalent radii plus 0.1 Å, and hollows of different stacking aren't told apart.", "search": "The learned potential PET-MAD began 18 scans and 40 guesses with the bonds half made, and refined the lowest, which it also tried at 24 other places. Another learned potential climbed from 32 copies of the lowest tops. DFT tried 2 of the lowest paths, and a lower one may exist. Moves between sites and conformers are taken to be faster than the step. One calculator jumped between all these structures, which is the likely cause of any warning on its trajectory's energy.", "known_errors": ["Against 15 barriers of small molecules on Ru, Rh, Ir and NiAl, derived from measurements (three are those of functionals that match molecular beams, one of them RPBE), the mean absolute error was 0.41 eV (46% of the mean size) in rev-vdW-DF2, 0.50 (55%) in r²SCAN+rVV10, 0.35 (39%) in optB88-vdW and 0.16 (18%) in RPBE. On average rev-vdW-DF2 put the 7 from the gas 0.56 eV (77%) too low, the 5 splittings on the surface 0.29 eV (31%) too low and the 3 recombinations 0.28 eV (22%) too high. In rev-vdW-DF2, 29 differences between them of over 0.2 eV (0.87 on average) were 58% off, and 86% had the right sign. So rev-vdW-DF2 missed our pass mark (0.2 eV and 25%, with differences under 50% off and 85% right in sign). RPBE met it. Trends between faces are barely tested. No measured case had a halogen, a precursor or a large ligand, or was on Mo or a silicide.", "A random 162 steps were searched again on PET-MAD alone, about three times as hard and from another seed. In rev-vdW-DF2 its top was over 0.1 eV lower (about 14% of a typical barrier) in 24, and that much higher in 11. Only 10 of the lower ones were converged saddles that lead to the products, and those were at most 0.5 eV lower.", "As a test of the program alone, VASP made r²SCAN+rVV10 single points on the same structures for 1099 steps of smaller fragments without spin. Its barriers differed from our DFT code's by a mean 0.004 eV (0.6% of their mean size), and by at most 0.03."], "outcome": "The top is a saddle that was converged on DFT's forces, with a negative curvature along its mode. DFT relaxations from its two sides gave the structures before and after it. Those could stop at 0.05 eV/Å, so either may be a shelf and no true minimum.", "top_above_the_reactants_eV": {"rev-vdW-DF2": 2.08, "r²SCAN+rVV10": 2.08, "optB88-vdW": 2.15, "RPBE": 2.36, "range": "0.28 eV, 13% of their mean size (0.07 eV without RPBE)"}, "reaction_energy_eV": {"rev-vdW-DF2": 1.57, "r²SCAN+rVV10": 1.37, "optB88-vdW": 1.47, "RPBE": 1.72, "range": "0.35 eV, 23% of their mean size (0.20 eV without RPBE)", "signs": "agree"}, "rates": {"about": "By transition-state theory, at kT/h over the highest in free energy of the top and the two sides, with no tunnelling, diffusion or count of equivalent paths. Where two fragments meet, a constant is per site, and is to be multiplied by both coverages. The adsorbate's atoms vibrate harmonically on a rigid slab, with imaginary modes and those under 50 cm⁻¹ raised to that, which understates the entropy of what is loosely bound.", "°C": [200, 300, 400], "forward": {"rev-vdW-DF2_zero_point_change_to_the_top_eV": -0.15, "rev-vdW-DF2_prefactor_over_the_top_at_300_°C_per_s": "1.3e+12", "log10_rate_constant_per_s": {"rev-vdW-DF2": [-8.5, -4.9, -2.3], "r²SCAN+rVV10": [-8.5, -4.9, -2.4], "optB88-vdW": [-9.2, -5.5, -2.8], "RPBE": [-11.5, -7.3, -4.4], "range": [3.0, 2.4, 2.1], "range_without_RPBE": [0.7, 0.6, 0.5]}}, "backward": {"rev-vdW-DF2_zero_point_change_to_the_top_eV": -0.04, "rev-vdW-DF2_prefactor_over_the_top_at_300_°C_per_s": "1.2e+13", "log10_rate_constant_per_s": {"rev-vdW-DF2": [8.0, 9.0, 9.6], "r²SCAN+rVV10": [5.8, 7.1, 8.1], "optB88-vdW": [6.3, 7.5, 8.4], "RPBE": [6.7, 7.8, 8.6], "range": [2.2, 1.9, 1.5], "range_without_RPBE": [2.2, 1.9, 1.5]}}}, "in_rev-vdW-DF2": {"apart": {"CHC*": "C to 1 Ti", "C2*": "C to 1 Ti; C to 2 Ti", "H*": "H to 1 Ti"}, "along_the_path": {"before": {"eV_against_the_top_on_the_structures_mesh": -2.1, "parting_C2–H3_Å": 1.07, "bonded": "C to 1 Ti"}, "top": {"eV_against_the_top_on_the_structures_mesh": 0.0, "parting_C2–H3_Å": 1.33, "bonded": "C to 1 Ti; C to 2 Ti; H to 1 N and 1 Ti"}, "after": {"eV_against_the_top_on_the_structures_mesh": -0.24, "parting_C2–H3_Å": 1.85, "bonded": "C to 1 Ti; C to 2 Ti; H to 1 N"}}, "at_the_top": {"bonds_to_the_slab_Å": {"C1–Ti(s)": [2.19], "C2–Ti(s)": [2.32, 2.61], "H3–N(s)": [1.34], "H3–Ti(s)": [2.13]}, "own_bonds_Å": {"C1–C2": 1.27, "C2–H3": 1.33}, "bader_charge_e": -0.77, "bader_charges_e": {"C1": -0.46, "C2": -0.64, "H3": 0.33}, "work_function_eV": {"clean": 3.17, "with_it": 4.23}, "d_band_centre_of_the_bonded_atoms_when_clean_eV": 0.8, "largest_move_of_a_slab_atom_Å": 0.26, "wavenumbers_cm-1": "1087i 137 181 242 372 394 814 1218 1749", "structure_Å": "C1 0.00 0.00 2.21; C2 0.79 0.97 1.96; H3 1.62 0.31 1.17; Ti(s) -0.35 -0.47 0.10; Ti(s) 1.35 2.07 -0.01; N(s) 1.88 -0.12 -0.08"}}, "run_times": ["a search for a fragment's poses with the learned potential PET-MAD (99 atoms): 164 s on 16 vCPUs (Intel Xeon).", "a search for a step's saddles with the learned potential PET-MAD (99 atoms): 1,146 s on 16 vCPUs (AMD EPYC).", "rev-vdW-DF2 search for a saddle and its ends in our DFT code, with the learned potential PET-MAD choosing the steps, 2 runs (99 atoms): 585 to 766 s each on 16 vCPUs (AMD EPYC).", "rev-vdW-DF2 relaxation of a slab in our DFT code (96 atoms): 72 s on 16 vCPUs (Intel Xeon).", "rev-vdW-DF2 single point on a slab in our DFT code, with a search for lower electronic states, 3 runs (96 to 99 atoms): 53 to 801 s each on 16 vCPUs (AMD EPYC, Intel Xeon).", "r²SCAN+rVV10 single point on a slab in our DFT code, with a search for lower electronic states, 2 runs (96 to 99 atoms): 141 to 156 s each on 16 vCPUs (AMD EPYC).", "optB88-vdW single point on a slab in our DFT code, with a search for lower electronic states, 2 runs (96 to 99 atoms): 53 to 139 s each on 16 vCPUs (AMD EPYC).", "RPBE single point on a slab in our DFT code, with a search for lower electronic states, 2 runs (96 to 99 atoms): 114 to 125 s each on 16 vCPUs (Intel Xeon).", "searches for saddles and their ends with a learned potential, and not DFT (99 atoms): 18 s on one shared H100.", "rev-vdW-DF2 force constants of an adsorbate by finite differences in our DFT code (99 atoms): 263 s on 16 vCPUs (AMD EPYC)."]}